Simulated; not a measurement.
{"formula": "Ba2ZnBiSb", "space_group": "Cmc2_1", "property": "orbital make-up of the electronic states", "method": {"name": "r²SCAN+rVV10, with Löwdin's projections of the states", "program": "our DFT code", "known_error": "In our tests on 61 crystals, our DFT code and VASP agreed within 0.05 eV on a centre and 1 point on a share nine times in ten, but another choice of orbitals often changes a share by 10 to 60% of itself, and typically moves a centre by 0.1 eV, or by 0.3 for an early metal's d and 0.7 for a metal's p."}, "notes": ["Our DFT code projects the states on free atoms' orbitals, made orthogonal by Löwdin's method, and our own script averages over energy, so counts and shares are approximate.", "A shell's centre is the mean energy of the middle 80% of its filled states, over all its element's atoms, and its marks are the means around their 10% and 90% points. Its count includes its share of the bonds, so a formally empty shell has one too.", "In our tests against measurement (in arXiv:1505.05245 and arXiv:2007.11150), r²SCAN put the d states of Zn and Cd 1.6 to 3.2 eV too high.", "Energies are from the valence-band top, and states are counted down to −17 eV. A shell may have gaps between its marks, so its centre is a mean and needn't be a level. Weight in a distant band can pull a mark far out, and the centre too.", "The shares of the highest filled and the lowest empty state are means over any states that are degenerate with them. Those within 0.3 eV can differ, since a flatter band nearby can outweigh that state.", "The rest of the states lies in shells that aren't named, such as most elements' outer s, or in no orbital, as between the atoms. At the lowest empty state it is so large that the named shells are a poor description. Most metals' empty p shells aren't projected on, so their neighbours' counts and shares take in part of that weight.", "The empty d shell of Ba is projected on for the shares, and not for the counts.", "The d shell of Ba is wide enough to take in part of the neighbours' states, so its weight in the filled states can be too high.", "These states are calculated without spin–orbit coupling, which would split Ba 5p, Bi 6p and Sb 5p, and could mix or swap the make-up of the band edges.", "The remaining notes are on the crystal's structure and ground state.", "The ground state's two gaps alone don't show whether spin–orbit coupling has inverted the bands.", "Without spin–orbit coupling, the gap in r²SCAN+rVV10 of a compound of Pb, Bi or Po can be far wider than the real one, as it is in PbTe and Bi₂Te₃.", "With spin–orbit coupling a gap in r²SCAN+rVV10 is usually too narrow, unless the bands are inverted, so it needn't be nearer the real one than the gap without."], "structure": {"cell": {"a": 4.851, "b": 18.226, "c": 8.313}, "sites": [["Ba", "4a", 0, 0.0302, 0], ["Ba", "4a", 0, 0.2066, 0.307], ["Zn", "4a", 0, 0.4148, 0.1421], ["Bi", "4a", 0, 0.1629, 0.7134], ["Sb", "4a", 0, 0.4379, 0.7938]], "relaxed_in": "r²SCAN+rVV10", "starting_structure": "a calculated one from the Open Quantum Materials Database"}, "values": {"filled_shells": {"Ba 5p": {"electrons_per_atom": 6.0, "centre_eV": -13.67, "lower_mark_eV": -14.0, "upper_mark_eV": -13.1}, "Zn 3d": {"electrons_per_atom": 10.0, "centre_eV": -7.15, "lower_mark_eV": -7.2, "upper_mark_eV": -7.0}, "Bi 6s": {"electrons_per_atom": 1.8, "centre_eV": -10.24, "lower_mark_eV": -11.0, "upper_mark_eV": -8.9}, "Bi 6p": {"electrons_per_atom": 4.8, "centre_eV": -1.54, "lower_mark_eV": -3.7, "upper_mark_eV": -0.7}, "Sb 5s": {"electrons_per_atom": 1.8, "centre_eV": -8.57, "lower_mark_eV": -9.2, "upper_mark_eV": -6.7}, "Sb 5p": {"electrons_per_atom": 4.8, "centre_eV": -1.57, "lower_mark_eV": -3.7, "upper_mark_eV": -0.7}}, "shares_within_0.3_eV_of_the_valence_band_top_percent": {"Sb 5p": 47, "Bi 6p": 34, "Ba 5d": 14, "Zn 3d": 1, "the rest": 4}, "shares_within_0.3_eV_of_the_conduction_band_bottom_percent": {"Ba 5d": 34, "Sb 5p": 19, "Bi 6p": 8, "Bi 6s": 6, "Sb 5s": 3, "the rest": 31}, "shares_of_the_highest_filled_state_percent": {"Sb 5p": 59, "Bi 6p": 29, "Ba 5d": 8, "Zn 3d": 1, "the rest": 3}, "shares_of_the_lowest_empty_state_percent": {"Sb 5p": 26, "Ba 5d": 18, "Bi 6s": 9, "Sb 5s": 5, "the rest": 42}}, "ground_state": {"method": "r²SCAN+rVV10", "program": "our DFT code", "energy_above_hull_meV_per_atom": 60, "magnetic_order": "none"}, "notes_on_the_results": {"notes": ["The highest energy at which Ba 5p holds most of the states is −13.14 eV, and the next band begins 2.50 eV above that."]}, "run_times": {"this_property": ["Our DFT code, r²SCAN+rVV10 single point with density of states, 2 runs (10 atoms, 144 k-points, 1,008-point k-mesh for the density of states): 63 to 92 s each on 16 vCPUs (AMD EPYC).", "Of these, the runs added for the analysis of the shells (methods run: r²SCAN+rVV10) used 25 vCPU-minutes.", "Of these, the runs added for the analysis of the band edges (methods run: r²SCAN+rVV10) used 17 vCPU-minutes.", "A calculation may also rest on runs that weren't added for it."]}}